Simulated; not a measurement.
{"formula": "AcGa(PO4)2", "space_group": "P-3", "property": "spin–orbit splittings at the band edges", "method": {"name": "r²SCAN with spin–orbit coupling", "program": "dft", "known_error": "In our tests on 11 semiconductors with no atom heavier than tellurium, r²SCAN's split-off energies were typically 5% under the measured ones (in Carrier and Wei, arXiv:cond-mat/0403409), while its gaps are usually too narrow, and its spin splittings have had only one test against measurement (Sakano et al., arXiv:1205.3005)."}, "notes": ["The bands, and so the gap, were made self-consistent with spin–orbit coupling, with no atom moved.", "The crystal has an inversion, which with time reversal keeps every level twofold, so no band's spins are split.", "The remaining notes are on the crystal's structure and ground state.", "The gap in r²SCAN is typically 20 to 30% too narrow, by our tests."], "values": {"r²SCAN_gap_without_the_coupling_eV": 6.06, "r²SCAN_gap_with_the_coupling_eV": 6.03, "valence_top_at": "A", "conduction_bottom_at": "Γ", "valence_spin_splitting_meV": 0, "valence_spin_splitting_coefficient_α_eV_Å": 0, "conduction_spin_splitting_meV": 0, "conduction_spin_splitting_coefficient_α_eV_Å": 0}, "structure": {"cell": {"a": 4.89, "c": 7.104}, "sites": [["Ga", "1a", 0, 0, 0], ["Ac", "1b", 0, 0, 0.5], ["P", "2d", "1/3", "2/3", 0.2351], ["O", "2d", "1/3", "2/3", 0.4524], ["O", "6g", 0.0718, 0.3382, 0.1736]], "relaxed_in": "r²SCAN", "starting_structure": "a calculated one from the Alexandria database"}, "ground_state": {"method": "r²SCAN", "program": "dft", "energy_above_hull_meV_per_atom": 17, "magnetic_order": "none"}, "notes_on_the_results": {"notes": ["Without the coupling, neither edge is a threefold level that lies clear of the other bands, so no split-off energy is given."]}, "run_times": {"this_property": ["r²SCAN+SOC single point with band energies (12 atoms, 72 k-points, with a search for the band edges over many further k-points): 71 s on 16 vCPUs (Intel Xeon)."]}}